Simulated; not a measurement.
{"formula": "Pd7Al3", "space_group": "C2/m", "property": "relaxed structure and formation energy", "method": {"name": "r²SCAN", "program": "dft", "known_error": "On alloys and other crystals with few anions or none in our tests, it missed measured formation enthalpies by 0.05 eV per atom and volumes by 1.5% on average. Its competing phases and elements may have used one too. Put on one zero, their energies agreed within 0.13 meV per atom in nine of ten, but about one magnetic run in fifty ended in another state."}, "notes": ["A learned potential took the relaxation's first steps, and DFT finished it. No distortion of lower symmetry was looked for, except any that an order of spins or orbitals brings, so the crystal may be unstable against one.", "The hull is built from a list of measured and predicted phases of these elements, in the same method. Most of those were relaxed by a learned potential and then loosely by DFT, which in a few left the potential's cell as it was.", "In our tests the cohesive energies of 22 transition metals missed by 0.4 eV per atom on average, and a compound carries its elements' errors in proportion.", "The states at the Fermi level are averaged over about 0.1 eV.", "A label such as Pd1 counts that element's sites, in the structure's order.", "The formation energy is relative to fcc Pd (ferromagnetic in r²SCAN, unlike the real metal; the moments lower it by about 10 meV per atom) and fcc Al.", "Our list of phases has no other structure of this formula, so none was compared."], "structure": {"cell": {"a": 13.567, "b": 4.061, "c": 5.412, "beta": 104.68}, "sites": [["Pd", "2a", 0, 0, 0], ["Pd", "4i", 0.2071, 0, 0.6399], ["Pd", "4i", 0.3756, 0, 0.116], ["Pd", "4i", 0.4171, 0, 0.643], ["Al", "2c", 0, 0, 0.5], ["Al", "4i", 0.1921, 0, 0.1574]], "relaxed_in": "r²SCAN", "before_relaxation": {"source": "a calculated one, made by putting other elements into a structure from the Materials Project or the Crystallography Open Database and relaxing it with the learned potential PET-OMat", "space_group": "C2/m", "cell": {"a": 13.663, "b": 4.087, "c": 5.471, "beta": 104.71}, "sites": [["Pd", "2a", 0, 0, 0], ["Pd", "4i", 0.2074, 0, 0.6413], ["Pd", "4i", 0.3759, 0, 0.1171], ["Pd", "4i", 0.4169, 0, 0.6435], ["Al", "2c", 0, 0, 0.5], ["Al", "4i", 0.1914, 0, 0.1599]]}}, "values": {"formation_energy_eV_per_atom": -0.759, "energy_above_hull_meV_per_atom": 1, "cohesive_energy_eV_per_atom": 4.71, "band_gap_eV": 0.0, "states_at_fermi_level_per_eV_per_atom": 0.29, "unenhanced_sommerfeld_coefficient_mJ_per_K2_per_mol_of_atoms": 0.69, "density_g_per_cm3": 9.51, "volume_Å3_per_atom": 14.42, "magnetic_order": "none", "dimensions_of_bonding": 3, "is_polar": false, "nearest_neighbours_Å": {"Pd–Al": 2.53}, "neighbours": {"Pd1": "4 Al (2 at 2.53 and 2 at 2.71 Å) and 8 Pd (4 at 2.81 and 4 at 2.83 Å) [cuboctahedron]", "Pd2": "5 Al at 2.54 to 2.86 Å and 8 Pd at 2.81 to 2.98 Å", "Pd3": "5 Al (2 at 2.54, 1 at 2.56 and 2 at 3.08 Å) and 8 Pd at 2.76 to 2.98 Å", "Pd4": "4 Al (2 at 2.54 and 2 at 2.88 Å) and 9 Pd at 2.76 to 3.04 Å", "Al1": "12 Pd (8 at 2.54 to 2.72 and 4 at 3.08 Å) [distorted cuboctahedron]", "Al2": "10 Pd at 2.53 to 2.88 Å"}, "shortest_distances_of_other_pairs_Å": {"Al–Al": 3.29}, "lowest_mixture_of_other_formulas": [{"formula": "Pd5Al2", "space_group": "Pnma", "share_of_atoms": 0.7, "formation_energy_eV_per_atom": -0.731, "structure_is_by_analogy": true}, {"formula": "Pd2Al", "space_group": "Pnma", "share_of_atoms": 0.3, "formation_energy_eV_per_atom": -0.828, "structure_is_from": "the Materials Project"}], "energy_above_that_mixture_meV_per_atom": 1}, "notes_on_the_results": {"notes": ["The relaxed crystal is itself among the listed phases, one built by analogy with a form of Pd₇Ga₃.", "No lower state came from starting with parallel spins."]}, "run_times": {"relaxation_and_ground_state": ["The learned potential PET-MAD, first guess at the structure, which DFT may not use (10 atoms): 14 s on 4 vCPUs (Intel Xeon).", "r²SCAN single point, 5 runs (10 atoms): from 7 s (243 k-points, light settings) to 21 s (675 k-points) on 4 vCPUs, summing to 67 s.", "r²SCAN relaxation (10 atoms, 280 k-points, 5 steps): 26 s on 4 vCPUs (AMD EPYC 9R45).", "r²SCAN relaxation (10 atoms, 675 k-points, 4 steps): 3 s on one H100 GPU.", "r²SCAN single point with band energies (10 atoms, 360 k-points, bands at 431 k-points): 3 s on one H100 GPU.", "Together these used 7.1 vCPU-minutes and 7 s of an H100."]}}